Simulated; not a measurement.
{"formula": "ScIBr", "space_group": "P2_1/m", "property": "one free layer's structure and bands, and the energy to peel it off the crystal", "method": {"name": "r²SCAN+rVV10, with HSE06 for the gap that is marked so", "program": "dft", "known_error": "Layers with moments or a Hubbard U are all but untested against measurement, and in our tests of r²SCAN+rVV10 on others its exfoliation energies lay within the wide scatter of measurements for three crystals and 35% under the one measurement for a fourth, the gaps of 11 monolayers were on average a fifth narrower than tunnelling spectra give on a substrate (which itself narrows them), and the ionisation energies of three dichalcogenides were within 0.15 eV of the usual values on a substrate, so that with the narrow gaps their affinities came out 0.4 to 0.6 eV too large, while wide-gap BN's ionisation energy was 1.5 eV too small. Those tests were all without HSE06."}, "notes": ["The gap is called direct or indirect in the zone of the layer's magnetic cell.", "X lies along the layer's a, and Y along its b.", "Here k is in the reciprocal vectors of the layer's cell.", "The layer's other figures leave out spin–orbit coupling.", "The free layer keeps the order of spins that it has within the crystal, and no other was tried.", "The shortest contact between the crystal's layers is I–Br.", "The layer was relaxed with about 14 Å of vacuum between its images, keeping its symmetry, and wasn't tested for distortions or unstable vibrations. Its cell is converged to about 0.3% by its stress, with any steps made between relaxations in fixed cells.", "The space group and the ground state are the bulk crystal's, as are the sizes of the errors in the later notes, though their warnings about the method hold for the layer too.", "The remaining notes are on the crystal's structure and ground state.", "Without a U, the gap in r²SCAN+rVV10 of a compound with moments on an open d shell can be several times too narrow.", "r²SCAN+rVV10 can choose the wrong magnetic order, or give one to a crystal that really has none."], "caution": "Some of these results are doubtful; see the notes after them.", "structure": {"free_layer": {"layer_group_in_its_standard_setting": "p2_1/m11", "cell": {"a": 3.88, "b": 13.204, "gamma": 90.0}, "columns": ["element", "x", "y", "height_Å", "moment_within_its_sphere_μB"], "atoms": [["Sc", 0.25, 0.3942, -0.02, 0.57], ["Sc", 0.25, 0.8942, -0.02, -0.57], ["Sc", 0.75, 0.1058, 0.02, -0.57], ["Sc", 0.75, 0.6058, 0.02, 0.57], ["I", 0.75, 0.4539, -2.09, 0.01], ["I", 0.75, 0.9539, -2.09, -0.01], ["I", 0.25, 0.0461, 2.09, -0.01], ["I", 0.25, 0.5461, 2.09, 0.01], ["Br", 0.25, 0.2063, -1.434, -0.01], ["Br", 0.25, 0.7063, -1.434, 0.01], ["Br", 0.75, 0.2937, 1.434, 0.01], ["Br", 0.75, 0.7937, 1.434, -0.01]], "relaxed_in": "r²SCAN+rVV10"}, "bulk_crystal": {"cell": {"a": 6.606, "b": 3.873, "c": 7.318, "beta": 95.76}, "sites": [["Sc", "2e", 0.2122, 0.25, 0.002], ["I", "2e", 0.8752, 0.25, 0.7141], ["Br", "2e", 0.6084, 0.25, 0.1976]], "relaxed_in": "r²SCAN+rVV10", "starting_structure": "a calculated one from the Alexandria database"}}, "values": {"exfoliation_energy_meV_per_Å2": 11.9, "exfoliation_energy_meV_per_atom": 51, "exfoliation_energy_from_a_better_stacking_meV_per_Å2": 14.2, "layer_band_gap_eV": 0.44, "layer_gap_is_direct": null, "layer_least_direct_gap_eV": 0.46, "layer_least_direct_gap_at": "a point near k = (0.12, 0.06)", "layer_band_gap_hse06_eV": 0.65, "layer_band_gap_with_spin_orbit_eV": 0.44, "layer_ionisation_energy_eV": 4.09, "layer_electron_affinity_eV": 3.65, "layer_magnetic_order": "antiferromagnetic", "layer_thickness_between_outermost_nuclei_Å": 4.18, "layer_strain_when_freed_percent": {"least": -0.1, "greatest": 0.2}, "layer_spacing_in_the_crystal_Å": 7.28, "shortest_contact_between_layers_Å": 4.01}, "ground_state": {"method": "r²SCAN+rVV10", "program": "dft", "energy_above_hull_meV_per_atom": 8, "magnetic_order": "antiferromagnetic"}, "notes_on_the_results": {"notes": ["By an estimate from runs of rigid layers, the crystal would gain 2.3 meV/Å² by sliding its layers to another stacking.", "The layer's gap comes out indirect, with its valence top at a point 0.3 of the way from Γ to X and its conduction bottom at a point 0.2 of the way from Γ to X, but by under 0.1 eV, too little for the method to settle.", "In HSE06, by the DFT code, at the same positions and without spin–orbit coupling, the layer's gap is 0.65 eV. The crystal's gap in HSE06 is 0.65 eV.", "In the DFT code's r²SCAN+rVV10, the layer's gap is 0.44 eV with spin–orbit coupling and 0.44 eV without. The gaps alone don't show whether it has inverted the bands. The run with the coupling was started with the spins along the layer's normal.", "The cell given is the layer's magnetic one, with 2 times the area of its chemical cell."]}, "run_times": {"this_property": ["r²SCAN+rVV10 single point, 10 runs (12 atoms, spin-polarised): from 7 s to 11 s (both of those: 120 k-points) on 16 vCPUs (AMD EPYC), summing to 88 s.", "r²SCAN+rVV10 relaxation in a fixed cell, 4 runs (12 atoms, 24 k-points, spin-polarised, cell with vacuum): from 8 s (2 steps) to 14 s (5 steps) on 16 vCPUs (AMD EPYC), summing to 50 s.", "r²SCAN+rVV10 single point with band energies, 7 runs (12 atoms, spin-polarised, cell with vacuum): from 11 s (20 k-points, bands at 17 k-points) to 2.2 min (24 k-points, bands at 49 k-points) on 16 vCPUs, summing to 4.7 min.", "HSE06 single point with band energies (12 atoms, 6 k-points, bands at 6 k-points, spin-polarised, cell with vacuum): 46 s on 32 vCPUs (Intel Xeon).", "HSE06 single point with band energies (12 atoms, 24 k-points, bands at 7 k-points, spin-polarised): 35 s on 16 vCPUs (AMD EPYC).", "r²SCAN+rVV10+SOC single point with band energies, 2 runs (12 atoms, 20 k-points, cell with vacuum): 31 s (with a search for the band edges over many further k-points) and 34 s (bands at 17 k-points) on 16 vCPUs (AMD EPYC).", "Together these used 2.7 vCPU-hours."]}}